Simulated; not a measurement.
{"material": "amorphous Hf₀.₆Ho₀.₄O₁.₈ on GaN", "family": "amorphous insulators on GaN and silicon carbide", "design": {"channel": "GaN", "host": "Hf", "guest": "Ho", "share": 0.4, "nitrogen": 0}, "what": "one periodic stack of amorphous Hf₀.₆Ho₀.₄O₁.₈ and GaN(0001), with two interfaces", "formula": "Ga120Hf21Ho14H18N120O72", "method": "Quenched from the melt with the learned potential PET-MAD, and partly relaxed in r²SCAN (our DFT code) with the channel's inner planes held. The barriers use this stack's line-up, HSE06 edges for the channel, and dielectric-dependent PBE0 edges for the vibrating glass. The channel is two mirrored halves, whose backs are capped with hydrogen and face each other across a gap.", "check_against_measurements": {"summary": "Barriers for holes were compared with 18 photoemission values from three groups, mostly of simple oxides on GaN. A change of insulator within one group's values was 0.63 eV off, against 1.03 eV for predicting no change, but among the metal oxides alone it was hardly better than predicting no change. Barriers for electrons failed the same check (1.6 eV off, no better than no change), and oxynitrides, the interface's own dipole and the other properties are unchecked.", "properties": {"barrier for holes": {"bar": "missed, with an error in a change of 0.63 eV, where 0.5 was allowed and predicting no change gives 1.03", "least_change_taken_as_resolved": "0.65 eV"}}, "failed": {"barrier for electrons": "an error in a change of 1.63 eV, against a bar of 0.50 and 1.60 for predicting no change"}}, "known_limit": "Against 12 measured cases on GaN and SiC, ten of this method's conduction edges were within about 0.8 eV, as often high as low. MgO's was about 3 eV too low, and that of an oxide of Al and Ti 1.5 eV too high. So a change in the barrier for electrons between insulators was no better than predicting none. Where our DFT code holds a lanthanide's 4f shell in the core, it uses pslibrary's PAW files with an added f projector. That projector was set by agreement with VASP, so a repeat in VASP isn't wholly independent.", "caveats": ["The learned potential treated Ho as Y. DFT has Ho with its 4f shell in the core, so the edges leave out any 4f levels.", "By our own rule, a cell is partly crystallised if its cations' strongest Bragg peak is over half a perfect crystal's. Glassy ones have 0.15 to 0.4 of it, and some lie between.", "The hybrid's gaps of these glasses can miss those of real films by about 2 eV either way. Silica's is 9.9 eV against a measured 8.9 (Afanas'ev and Stesmans, 2000), and MgO's barriers on GaN are 2.3 eV for holes and 0.1 for electrons, against a measured 1.2 and 2.8 (Supardan and colleagues, 2019)."], "against_photoemission": "This very pair wasn't compared. In the check's HfO₂ on GaN, the barrier for holes is 0.31 eV above the median of 2 series of measurements (whose values span 1.3 eV). This design may miss by another amount.", "quench_ps": 13.8, "partly_crystallised": false, "strongest_bragg_peak_of_the_cations": 0.276, "barriers_ev": {"electrons": 1.605, "holes": 1.233}, "r2scan_gap_at_one_k_point_ev": 2.069, "largest_force_left_ev_angstrom": 0.144, "structure_from_learned_potential": {"lattice_angstrom": [[9.567, 5.524, 0.0], [-9.567, 5.524, 0.0], [0.0, 0.0, 44.487]], "sites_fractional": [["Ga", 0.0028, 0.5027, 0.6294], ["Ga", 0.1665, 0.8364, 0.6296], ["Ga", 0.0027, 0.9994, 0.6295], ["Ga", 0.1599, 0.3277, 0.6328], ["Ga", 0.3333, 0.6713, 0.6337], ["Ga", 0.3337, 0.1684, 0.6294], ["Ga", 0.5007, 0.5012, 0.6315], ["Ga", 0.6696, 0.8288, 0.6311], ["Ga", 0.5005, 0.0062, 0.6335], ["Ga", 0.6773, 0.3389, 0.6279], ["Ga", 0.8328, 0.6649, 0.6324], ["Ga", 0.8325, 0.1667, 0.6304], ["N", 0.1704, 0.6705, 0.6165], ["N", 0.3352, 0.0017, 0.6161], ["N", 0.1678, 0.1689, 0.6157], ["N", 0.3296, 0.5001, 0.6189], ["N", 0.502, 0.8367, 0.6189], ["N", 0.504, 0.3353, 0.6168], ["N", 0.6664, 0.664, 0.6157], ["N", 0.8336, 0.9992, 0.617], ["N", 0.6666, 0.1652, 0.6158], ["N", 0.8396, 0.5062, 0.6149], ["N", 0.9976, 0.8314, 0.616], ["N", 0.9991, 0.3331, 0.6161], ["Ga", 0.168, 0.6673, 0.5726], ["Ga", 0.3343, 0.0002, 0.5724], ["Ga", 0.1668, 0.1673, 0.5722], ["Ga", 0.3325, 0.5002, 0.5737], ["Ga", 0.5, 0.8338, 0.5737], ["Ga", 0.5005, 0.334, 0.5725], ["Ga", 0.6669, 0.6662, 0.5724], ["Ga", 0.8331, 0.9997, 0.5726], ["Ga", 0.6661, 0.1654, 0.5722], ["Ga", 0.8345, 0.5018, 0.5717], ["Ga", 0.999, 0.8324, 0.5724], ["Ga", 0.0001, 0.3331, 0.5724], ["N", 0.0, 0.5, 0.5579], ["N", 0.1667, 0.8333, 0.5579], ["N", 0.0, 0.0, 0.5579], ["N", 0.1667, 0.3333, 0.5579], ["N", 0.3333, 0.6667, 0.5579], ["N", 0.3333, 0.1667, 0.5579], ["N", 0.5, 0.5, 0.5579], ["N", 0.6667, 0.8333, 0.5579], ["N", 0.5, 0.0, 0.5579], ["N", 0.6667, 0.3333, 0.5579], ["N", 0.8333, 0.6667, 0.5579], ["N", 0.8333, 0.1667, 0.5579], ["Ga", 0.0, 0.5, 0.5139], ["Ga", 0.1667, 0.8333, 0.5139], ["Ga", 0.0, 0.0, 0.5139], ["Ga", 0.1667, 0.3333, 0.5139], ["Ga", 0.3333, 0.6667, 0.5139], ["Ga", 0.3333, 0.1667, 0.5139], ["Ga", 0.5, 0.5, 0.5139], ["Ga", 0.6667, 0.8333, 0.5139], ["Ga", 0.5, 0.0, 0.5139], ["Ga", 0.6667, 0.3333, 0.5139], ["Ga", 0.8333, 0.6667, 0.5139], ["Ga", 0.8333, 0.1667, 0.5139], ["N", 0.1667, 0.6667, 0.4995], ["N", 0.3333, 1.0, 0.4995], ["N", 0.1667, 0.1667, 0.4995], ["N", 0.3333, 0.5, 0.4995], ["N", 0.5, 0.8333, 0.4995], ["N", 0.5, 0.3333, 0.4995], ["N", 0.6667, 0.6667, 0.4995], ["N", 0.8333, 1.0, 0.4995], ["N", 0.6667, 0.1667, 0.4995], ["N", 0.8333, 0.5, 0.4995], ["N", 0.0, 0.8333, 0.4995], ["N", 1.0, 0.3333, 0.4995], ["Ga", 0.1667, 0.6667, 0.4556], ["Ga", 0.3333, 1.0, 0.4556], ["Ga", 0.1667, 0.1667, 0.4556], ["Ga", 0.3333, 0.5, 0.4556], ["Ga", 0.5, 0.8333, 0.4556], ["Ga", 0.5, 0.3333, 0.4556], ["Ga", 0.6667, 0.6667, 0.4556], ["Ga", 0.8333, 1.0, 0.4556], ["Ga", 0.6667, 0.1667, 0.4556], ["Ga", 0.8333, 0.5, 0.4556], ["Ga", 0.0, 0.8333, 0.4556], ["Ga", 1.0, 0.3333, 0.4556], ["N", 0.0, 0.5, 0.4412], ["N", 0.1667, 0.8333, 0.4412], ["N", 0.0, 0.0, 0.4412], ["N", 0.1667, 0.3333, 0.4412], ["N", 0.3333, 0.6667, 0.4412], ["N", 0.3333, 0.1667, 0.4412], ["N", 0.5, 0.5, 0.4412], ["N", 0.6667, 0.8333, 0.4412], ["N", 0.5, 0.0, 0.4412], ["N", 0.6667, 0.3333, 0.4412], ["N", 0.8333, 0.6667, 0.4412], ["N", 0.8333, 0.1667, 0.4412], ["Ga", 0.0, 0.5, 0.3972], ["Ga", 0.1667, 0.8333, 0.3972], ["Ga", 0.0, 0.0, 0.3972], ["Ga", 0.1667, 0.3333, 0.3972], ["Ga", 0.3333, 0.6667, 0.3972], ["Ga", 0.3333, 0.1667, 0.3972], ["Ga", 0.5, 0.5, 0.3972], ["Ga", 0.6667, 0.8333, 0.3972], ["Ga", 0.5, 0.0, 0.3972], ["Ga", 0.6667, 0.3333, 0.3972], ["Ga", 0.8333, 0.6667, 0.3972], ["Ga", 0.8333, 0.1667, 0.3972], ["N", 0.1667, 0.6667, 0.3828], ["N", 0.3333, 1.0, 0.3828], ["N", 0.1667, 0.1667, 0.3828], ["N", 0.3333, 0.5, 0.3828], ["N", 0.5, 0.8333, 0.3828], ["N", 0.5, 0.3333, 0.3828], ["N", 0.6667, 0.6667, 0.3828], ["N", 0.8333, 1.0, 0.3828], ["N", 0.6667, 0.1667, 0.3828], ["N", 0.8333, 0.5, 0.3828], ["N", 0.0, 0.8333, 0.3828], ["N", 1.0, 0.3333, 0.3828], ["H", 0.3333, 1.0, 0.3599], ["H", 0.1667, 0.1667, 0.3599], ["H", 0.3333, 0.5, 0.3599], ["H", 0.5, 0.8333, 0.3599], ["H", 0.6667, 0.6667, 0.3599], ["H", 0.6667, 0.1667, 0.3599], ["H", 0.8333, 0.5, 0.3599], ["H", 0.0, 0.8333, 0.3599], ["H", 1.0, 0.3333, 0.3599], ["Ga", 0.0029, 0.5054, 0.0012], ["Ga", 0.1685, 0.8395, 0.0009], ["Ga", 0.0017, 0.0046, 0.0009], ["Ga", 0.1695, 0.3388, 0.0007], ["Ga", 0.3361, 0.6739, 0.0003], ["Ga", 0.3354, 0.1708, 0.0018], ["Ga", 0.5033, 0.5069, 0.003], ["Ga", 0.6698, 0.8395, 0.9985], ["Ga", 0.5021, 0.0053, 0.999], ["Ga", 0.6712, 0.3373, 0.0024], ["Ga", 0.8354, 0.6716, 0.9982], ["Ga", 0.8362, 0.1702, 0.001], ["N", 0.1695, 0.6721, 0.0147], ["N", 0.3368, 0.0041, 0.0147], ["N", 0.1693, 0.1722, 0.0147], ["N", 0.3347, 0.5067, 0.0149], ["N", 0.5032, 0.8392, 0.0138], ["N", 0.5036, 0.3382, 0.0155], ["N", 0.671, 0.6749, 0.0141], ["N", 0.8334, 0.0036, 0.0148], ["N", 0.6687, 0.1684, 0.0146], ["N", 0.8366, 0.5059, 0.0144], ["N", 0.001, 0.8368, 0.0143], ["N", 0.0012, 0.337, 0.0148], ["Ga", 0.1675, 0.6675, 0.0585], ["Ga", 0.3342, 0.0002, 0.0585], ["Ga", 0.1668, 0.1674, 0.0586], ["Ga", 0.3331, 0.5009, 0.0588], ["Ga", 0.501, 0.8344, 0.0579], ["Ga", 0.5003, 0.3336, 0.059], ["Ga", 0.6683, 0.669, 0.0582], ["Ga", 0.8328, 0.0, 0.0584], ["Ga", 0.6667, 0.1661, 0.0586], ["Ga", 0.8341, 0.5013, 0.0584], ["Ga", 1.0, 0.8335, 0.0581], ["Ga", 0.0002, 0.3337, 0.0586], ["N", 0.0, 0.5, 0.0728], ["N", 0.1667, 0.8333, 0.0728], ["N", 0.0, 0.0, 0.0728], ["N", 0.1667, 0.3333, 0.0728], ["N", 0.3333, 0.6667, 0.0728], ["N", 0.3333, 0.1667, 0.0728], ["N", 0.5, 0.5, 0.0728], ["N", 0.6667, 0.8333, 0.0728], ["N", 0.5, 0.0, 0.0728], ["N", 0.6667, 0.3333, 0.0728], ["N", 0.8333, 0.6667, 0.0728], ["N", 0.8333, 0.1667, 0.0728], ["Ga", 0.0, 0.5, 0.1168], ["Ga", 0.1667, 0.8333, 0.1168], ["Ga", 0.0, 0.0, 0.1168], ["Ga", 0.1667, 0.3333, 0.1168], ["Ga", 0.3333, 0.6667, 0.1168], ["Ga", 0.3333, 0.1667, 0.1168], ["Ga", 0.5, 0.5, 0.1168], ["Ga", 0.6667, 0.8333, 0.1168], ["Ga", 0.5, 0.0, 0.1168], ["Ga", 0.6667, 0.3333, 0.1168], ["Ga", 0.8333, 0.6667, 0.1168], ["Ga", 0.8333, 0.1667, 0.1168], ["N", 0.1667, 0.6667, 0.1312], ["N", 0.3333, 1.0, 0.1312], ["N", 0.1667, 0.1667, 0.1312], ["N", 0.3333, 0.5, 0.1312], ["N", 0.5, 0.8333, 0.1312], ["N", 0.5, 0.3333, 0.1312], ["N", 0.6667, 0.6667, 0.1312], ["N", 0.8333, 1.0, 0.1312], ["N", 0.6667, 0.1667, 0.1312], ["N", 0.8333, 0.5, 0.1312], ["N", 0.0, 0.8333, 0.1312], ["N", 1.0, 0.3333, 0.1312], ["Ga", 0.1667, 0.6667, 0.1751], ["Ga", 0.3333, 1.0, 0.1751], ["Ga", 0.1667, 0.1667, 0.1751], ["Ga", 0.3333, 0.5, 0.1751], ["Ga", 0.5, 0.8333, 0.1751], ["Ga", 0.5, 0.3333, 0.1751], ["Ga", 0.6667, 0.6667, 0.1751], ["Ga", 0.8333, 1.0, 0.1751], ["Ga", 0.6667, 0.1667, 0.1751], ["Ga", 0.8333, 0.5, 0.1751], ["Ga", 0.0, 0.8333, 0.1751], ["Ga", 1.0, 0.3333, 0.1751], ["N", 0.0, 0.5, 0.1895], ["N", 0.1667, 0.8333, 0.1895], ["N", 0.0, 0.0, 0.1895], ["N", 0.1667, 0.3333, 0.1895], ["N", 0.3333, 0.6667, 0.1895], ["N", 0.3333, 0.1667, 0.1895], ["N", 0.5, 0.5, 0.1895], ["N", 0.6667, 0.8333, 0.1895], ["N", 0.5, 0.0, 0.1895], ["N", 0.6667, 0.3333, 0.1895], ["N", 0.8333, 0.6667, 0.1895], ["N", 0.8333, 0.1667, 0.1895], ["Ga", 0.0, 0.5, 0.2335], ["Ga", 0.1667, 0.8333, 0.2335], ["Ga", 0.0, 0.0, 0.2335], ["Ga", 0.1667, 0.3333, 0.2335], ["Ga", 0.3333, 0.6667, 0.2335], ["Ga", 0.3333, 0.1667, 0.2335], ["Ga", 0.5, 0.5, 0.2335], ["Ga", 0.6667, 0.8333, 0.2335], ["Ga", 0.5, 0.0, 0.2335], ["Ga", 0.6667, 0.3333, 0.2335], ["Ga", 0.8333, 0.6667, 0.2335], ["Ga", 0.8333, 0.1667, 0.2335], ["N", 0.1667, 0.6667, 0.2479], ["N", 0.3333, 1.0, 0.2479], ["N", 0.1667, 0.1667, 0.2479], ["N", 0.3333, 0.5, 0.2479], ["N", 0.5, 0.8333, 0.2479], ["N", 0.5, 0.3333, 0.2479], ["N", 0.6667, 0.6667, 0.2479], ["N", 0.8333, 1.0, 0.2479], ["N", 0.6667, 0.1667, 0.2479], ["N", 0.8333, 0.5, 0.2479], ["N", 0.0, 0.8333, 0.2479], ["N", 1.0, 0.3333, 0.2479], ["H", 0.3333, 1.0, 0.2708], ["H", 0.1667, 0.1667, 0.2708], ["H", 0.3333, 0.5, 0.2708], ["H", 0.5, 0.8333, 0.2708], ["H", 0.6667, 0.6667, 0.2708], ["H", 0.6667, 0.1667, 0.2708], ["H", 0.8333, 0.5, 0.2708], ["H", 0.0, 0.8333, 0.2708], ["H", 1.0, 0.3333, 0.2708], ["O", 0.1544, 0.5173, 0.9076], ["Hf", 0.5063, 0.8506, 0.9287], ["O", 0.7088, 0.3367, 0.8428], ["Hf", 0.857, 0.0067, 0.931], ["O", 0.0675, 0.0485, 0.7255], ["O", 0.4936, 0.496, 0.9616], ["O", 0.3667, 0.23, 0.8568], ["Hf", 0.2913, 0.0911, 0.8224], ["O", 0.2543, 0.7525, 0.7842], ["O", 0.9013, 0.9957, 0.7787], ["Ho", 0.5342, 0.2399, 0.6958], ["O", 0.1725, 0.9478, 0.7887], ["O", 0.8032, 0.7039, 0.736], ["O", 0.6694, 0.8622, 0.9565], ["O", 0.6478, 0.4839, 0.9095], ["O", 0.9727, 0.2768, 0.7274], ["O", 0.8505, 0.8566, 0.9061], ["Hf", 0.1977, 0.2275, 0.881], ["O", 0.4957, 0.501, 0.6731], ["Hf", 0.972, 0.1266, 0.6992], ["Hf", 0.8637, 0.3463, 0.6965], ["Hf", 0.823, 0.6655, 0.9141], ["O", 0.6674, 0.8035, 0.6725], ["O", 0.915, 0.7022, 0.7959], ["O", 0.7176, 0.3436, 0.6683], ["Ho", 0.3497, 0.963, 0.7614], ["O", 0.9092, 0.232, 0.8464], ["Ho", 0.2955, 0.6327, 0.8621], ["Hf", 0.0437, 0.4102, 0.761], ["O", 0.3233, 0.8353, 0.9095], ["Hf", 0.5088, 0.3453, 0.9396], ["Hf", 0.6738, 0.1857, 0.9295], ["O", 0.3284, 0.6852, 0.6767], ["O", 0.3763, 0.1386, 0.7327], ["O", 0.358, 0.3409, 0.9102], ["Ho", 0.9193, 0.4123, 0.8611], ["Hf", 0.4082, 0.6809, 0.7688], ["O", 0.5816, 0.4442, 0.7241], ["O", 0.8453, 0.3364, 0.9082], ["O", 0.8423, 0.1842, 0.9576], ["O", 0.9684, 0.5152, 0.7292], ["O", 0.5069, 0.026, 0.6755], ["Ho", 0.9883, 0.8771, 0.7571], ["O", 0.8032, 0.659, 0.8629], ["O", 0.61, 0.3659, 0.7817], ["O", 0.0214, 0.5135, 0.9594], ["Ho", 0.1412, 0.6789, 0.7013], ["O", 0.0115, 0.5071, 0.671], ["O", 0.0968, 0.6068, 0.843], ["O", 0.8821, 0.4056, 0.7855], ["Ho", 0.2966, 0.0172, 0.9255], ["O", 0.6776, 0.0186, 0.9108], ["Hf", 0.3222, 0.4222, 0.8151], ["O", 0.5118, 0.0135, 0.9564], ["O", 0.2442, 0.4146, 0.859], ["O", 0.1513, 0.0389, 0.8974], ["O", 0.3492, 0.1761, 0.9606], ["Ho", 0.3494, 0.5163, 0.9313], ["O", 0.2267, 0.5639, 0.7416], ["O", 0.3463, 0.6173, 0.815], ["Hf", 0.9446, 0.1229, 0.8175], ["O", 0.0168, 0.1933, 0.9083], ["Ho", 0.5497, 0.8726, 0.6981], ["O", 0.8418, 0.9217, 0.8366], ["O", 0.1073, 0.1178, 0.8406], ["O", 0.1769, 0.8423, 0.9593], ["O", 0.6609, 0.3198, 0.9607], ["Ho", 0.9871, 0.8928, 0.8647], ["Ho", 0.5781, 0.4095, 0.8641], ["O", 0.1599, 0.8465, 0.6711], ["O", 0.0238, 0.0105, 0.6709], ["O", 0.6131, 0.7847, 0.7866], ["O", 0.5023, 0.8946, 0.7492], ["Hf", 0.7159, 0.965, 0.764], ["O", 0.7505, 0.1151, 0.7933], ["O", 0.5136, 0.1926, 0.9106], ["O", 0.345, 0.6923, 0.9578], ["O", 0.4641, 0.096, 0.8049], ["O", 0.7114, 0.2859, 0.7268], ["O", 0.1677, 0.3652, 0.9597], ["O", 0.8095, 0.6486, 0.6729], ["Hf", 0.1871, 0.0109, 0.6967], ["O", 0.8444, 0.1744, 0.6727], ["O", 0.0091, 0.688, 0.9058], ["O", 0.9831, 0.0136, 0.9609], ["Hf", 0.4178, 0.3316, 0.7543], ["O", 0.1732, 0.8926, 0.8437], ["Ho", 0.3153, 0.4827, 0.6994], ["Hf", 0.6665, 0.6444, 0.6998], ["Hf", 0.1068, 0.7448, 0.8113], ["O", 0.1014, 0.3235, 0.7951], ["O", 0.8271, 0.6652, 0.9577], ["Hf", 0.1486, 0.6835, 0.9325], ["O", 0.5235, 0.5199, 0.8333], ["O", 0.1343, 0.3053, 0.6744], ["O", 0.4604, 0.6922, 0.9001], ["O", 0.7736, 0.9923, 0.7209], ["O", 0.507, 0.6749, 0.7242], ["O", 0.4209, 0.5033, 0.7748], ["O", 0.3327, 0.1626, 0.6712], ["Hf", 0.0102, 0.3472, 0.9332], ["Hf", 0.6819, 0.2556, 0.8019], ["O", 0.1652, 0.861, 0.7292], ["Ho", 0.7809, 0.4997, 0.7514], ["Ho", 0.7228, 0.7083, 0.8186], ["O", 0.3161, 0.2473, 0.7951], ["O", 0.2729, 0.324, 0.7301]]}, "structure_after_r2scan": {"lattice_angstrom": [[9.567, 5.524, 0.0], [-9.567, 5.524, 0.0], [0.0, 0.0, 44.487]], "sites_fractional": [["Ga", 0.0019, 0.5004, 0.6293], ["Ga", 0.1656, 0.8335, 0.6299], ["Ga", 0.003, 0.9979, 0.6294], ["Ga", 0.1586, 0.3255, 0.6324], ["Ga", 0.3326, 0.6686, 0.6336], ["Ga", 0.3331, 0.1655, 0.6296], ["Ga", 0.4994, 0.4983, 0.6313], ["Ga", 0.6683, 0.8257, 0.6311], ["Ga", 0.5003, 0.0027, 0.633], ["Ga", 0.6764, 0.3363, 0.628], ["Ga", 0.831, 0.6625, 0.6318], ["Ga", 0.8319, 0.1638, 0.6303], ["N", 0.1697, 0.6683, 0.6165], ["N", 0.3344, 0.9989, 0.6162], ["N", 0.1681, 0.1671, 0.6156], ["N", 0.3285, 0.4979, 0.6186], ["N", 0.5013, 0.8336, 0.6185], ["N", 0.5033, 0.3327, 0.6169], ["N", 0.665, 0.6615, 0.6155], ["N", 0.8335, 0.9968, 0.617], ["N", 0.6663, 0.1629, 0.6157], ["N", 0.8388, 0.5036, 0.6148], ["N", 0.9973, 0.8294, 0.6161], ["N", 0.9978, 0.3308, 0.6159], ["Ga", 0.1677, 0.6671, 0.5726], ["Ga", 0.334, 0.9998, 0.5725], ["Ga", 0.167, 0.1674, 0.5722], ["Ga", 0.3322, 0.4999, 0.5737], ["Ga", 0.4999, 0.8335, 0.5737], ["Ga", 0.5004, 0.3337, 0.5726], ["Ga", 0.6667, 0.6659, 0.5724], ["Ga", 0.833, 0.9993, 0.5727], ["Ga", 0.6662, 0.1653, 0.5723], ["Ga", 0.8345, 0.5015, 0.5718], ["Ga", 0.9991, 0.8322, 0.5724], ["Ga", 1.0, 0.3329, 0.5724], ["N", 0.0, 0.5, 0.5579], ["N", 0.1667, 0.8333, 0.5579], ["N", 0.0, 0.0, 0.5579], ["N", 0.1667, 0.3333, 0.5579], ["N", 0.3333, 0.6667, 0.5579], ["N", 0.3333, 0.1667, 0.5579], ["N", 0.5, 0.5, 0.5579], ["N", 0.6667, 0.8333, 0.5579], ["N", 0.5, 0.0, 0.5579], ["N", 0.6667, 0.3333, 0.5579], ["N", 0.8333, 0.6667, 0.5579], ["N", 0.8333, 0.1667, 0.5579], ["Ga", 0.0, 0.5, 0.5139], ["Ga", 0.1667, 0.8333, 0.5139], ["Ga", 0.0, 0.0, 0.5139], ["Ga", 0.1667, 0.3333, 0.5139], ["Ga", 0.3333, 0.6667, 0.5139], ["Ga", 0.3333, 0.1667, 0.5139], ["Ga", 0.5, 0.5, 0.5139], ["Ga", 0.6667, 0.8333, 0.5139], ["Ga", 0.5, 0.0, 0.5139], ["Ga", 0.6667, 0.3333, 0.5139], ["Ga", 0.8333, 0.6667, 0.5139], ["Ga", 0.8333, 0.1667, 0.5139], ["N", 0.1667, 0.6667, 0.4995], ["N", 0.3333, 1.0, 0.4995], ["N", 0.1667, 0.1667, 0.4995], ["N", 0.3333, 0.5, 0.4995], ["N", 0.5, 0.8333, 0.4995], ["N", 0.5, 0.3333, 0.4995], ["N", 0.6667, 0.6667, 0.4995], ["N", 0.8333, 1.0, 0.4995], ["N", 0.6667, 0.1667, 0.4995], ["N", 0.8333, 0.5, 0.4995], ["N", 0.0, 0.8333, 0.4995], ["N", 1.0, 0.3333, 0.4995], ["Ga", 0.1667, 0.6667, 0.4556], ["Ga", 0.3333, 1.0, 0.4556], ["Ga", 0.1667, 0.1667, 0.4556], ["Ga", 0.3333, 0.5, 0.4556], ["Ga", 0.5, 0.8333, 0.4556], ["Ga", 0.5, 0.3333, 0.4556], ["Ga", 0.6667, 0.6667, 0.4556], ["Ga", 0.8333, 1.0, 0.4556], ["Ga", 0.6667, 0.1667, 0.4556], ["Ga", 0.8333, 0.5, 0.4556], ["Ga", 0.0, 0.8333, 0.4556], ["Ga", 1.0, 0.3333, 0.4556], ["N", 0.0, 0.5, 0.4412], ["N", 0.1667, 0.8333, 0.4412], ["N", 0.0, 0.0, 0.4412], ["N", 0.1667, 0.3333, 0.4412], ["N", 0.3333, 0.6667, 0.4412], ["N", 0.3333, 0.1667, 0.4412], ["N", 0.5, 0.5, 0.4412], ["N", 0.6667, 0.8333, 0.4412], ["N", 0.5, 0.0, 0.4412], ["N", 0.6667, 0.3333, 0.4412], ["N", 0.8333, 0.6667, 0.4412], ["N", 0.8333, 0.1667, 0.4412], ["Ga", 0.0, 0.5, 0.3972], ["Ga", 0.1667, 0.8333, 0.3972], ["Ga", 0.0, 0.0, 0.3972], ["Ga", 0.1667, 0.3333, 0.3972], ["Ga", 0.3333, 0.6667, 0.3972], ["Ga", 0.3333, 0.1667, 0.3972], ["Ga", 0.5, 0.5, 0.3972], ["Ga", 0.6667, 0.8333, 0.3972], ["Ga", 0.5, 0.0, 0.3972], ["Ga", 0.6667, 0.3333, 0.3972], ["Ga", 0.8333, 0.6667, 0.3972], ["Ga", 0.8333, 0.1667, 0.3972], ["N", 0.1667, 0.6667, 0.3828], ["N", 0.3333, 1.0, 0.3828], ["N", 0.1667, 0.1667, 0.3828], ["N", 0.3333, 0.5, 0.3828], ["N", 0.5, 0.8333, 0.3828], ["N", 0.5, 0.3333, 0.3828], ["N", 0.6667, 0.6667, 0.3828], ["N", 0.8333, 1.0, 0.3828], ["N", 0.6667, 0.1667, 0.3828], ["N", 0.8333, 0.5, 0.3828], ["N", 0.0, 0.8333, 0.3828], ["N", 1.0, 0.3333, 0.3828], ["H", 0.3333, 1.0, 0.3599], ["H", 0.1667, 0.1667, 0.3599], ["H", 0.3333, 0.5, 0.3599], ["H", 0.5, 0.8333, 0.3599], ["H", 0.6667, 0.6667, 0.3599], ["H", 0.6667, 0.1667, 0.3599], ["H", 0.8333, 0.5, 0.3599], ["H", 0.0, 0.8333, 0.3599], ["H", 1.0, 0.3333, 0.3599], ["Ga", 0.0007, 0.5025, 0.0005], ["Ga", 0.166, 0.8359, 0.0004], ["Ga", 0.9991, 0.0017, 0.0003], ["Ga", 0.167, 0.3358, 0.0002], ["Ga", 0.334, 0.6707, 0.9999], ["Ga", 0.3328, 0.1675, 0.0013], ["Ga", 0.5009, 0.5036, 0.0021], ["Ga", 0.6675, 0.8365, 0.9982], ["Ga", 0.4995, 0.002, 0.9986], ["Ga", 0.6686, 0.3343, 0.0016], ["Ga", 0.8331, 0.6686, 0.9978], ["Ga", 0.8336, 0.1674, 0.0006], ["N", 0.1674, 0.6691, 0.0144], ["N", 0.3344, 0.001, 0.0144], ["N", 0.1668, 0.1694, 0.0144], ["N", 0.3329, 0.5037, 0.0146], ["N", 0.5011, 0.8365, 0.0136], ["N", 0.5014, 0.3355, 0.015], ["N", 0.6685, 0.6716, 0.0138], ["N", 0.8313, 0.0012, 0.0146], ["N", 0.6664, 0.1659, 0.0143], ["N", 0.8343, 0.5028, 0.0141], ["N", 0.999, 0.8343, 0.014], ["N", 0.999, 0.3345, 0.0145], ["Ga", 0.167, 0.6671, 0.0583], ["Ga", 0.3338, 0.9998, 0.0583], ["Ga", 0.1664, 0.167, 0.0583], ["Ga", 0.3329, 0.5006, 0.0585], ["Ga", 0.5006, 0.834, 0.0577], ["Ga", 0.5002, 0.3335, 0.0588], ["Ga", 0.6678, 0.6683, 0.0579], ["Ga", 0.8326, 0.9998, 0.0582], ["Ga", 0.6664, 0.1659, 0.0583], ["Ga", 0.8337, 0.5011, 0.0581], ["Ga", 0.9995, 0.8331, 0.0579], ["Ga", 0.9997, 0.3333, 0.0584], ["N", 0.0, 0.5, 0.0728], ["N", 0.1667, 0.8333, 0.0728], ["N", 0.0, 0.0, 0.0728], ["N", 0.1667, 0.3333, 0.0728], ["N", 0.3333, 0.6667, 0.0728], ["N", 0.3333, 0.1667, 0.0728], ["N", 0.5, 0.5, 0.0728], ["N", 0.6667, 0.8333, 0.0728], ["N", 0.5, 0.0, 0.0728], ["N", 0.6667, 0.3333, 0.0728], ["N", 0.8333, 0.6667, 0.0728], ["N", 0.8333, 0.1667, 0.0728], ["Ga", 0.0, 0.5, 0.1168], ["Ga", 0.1667, 0.8333, 0.1168], ["Ga", 0.0, 0.0, 0.1168], ["Ga", 0.1667, 0.3333, 0.1168], ["Ga", 0.3333, 0.6667, 0.1168], ["Ga", 0.3333, 0.1667, 0.1168], ["Ga", 0.5, 0.5, 0.1168], ["Ga", 0.6667, 0.8333, 0.1168], ["Ga", 0.5, 0.0, 0.1168], ["Ga", 0.6667, 0.3333, 0.1168], ["Ga", 0.8333, 0.6667, 0.1168], ["Ga", 0.8333, 0.1667, 0.1168], ["N", 0.1667, 0.6667, 0.1312], ["N", 0.3333, 1.0, 0.1312], ["N", 0.1667, 0.1667, 0.1312], ["N", 0.3333, 0.5, 0.1312], ["N", 0.5, 0.8333, 0.1312], ["N", 0.5, 0.3333, 0.1312], ["N", 0.6667, 0.6667, 0.1312], ["N", 0.8333, 1.0, 0.1312], ["N", 0.6667, 0.1667, 0.1312], ["N", 0.8333, 0.5, 0.1312], ["N", 0.0, 0.8333, 0.1312], ["N", 1.0, 0.3333, 0.1312], ["Ga", 0.1667, 0.6667, 0.1751], ["Ga", 0.3333, 1.0, 0.1751], ["Ga", 0.1667, 0.1667, 0.1751], ["Ga", 0.3333, 0.5, 0.1751], ["Ga", 0.5, 0.8333, 0.1751], ["Ga", 0.5, 0.3333, 0.1751], ["Ga", 0.6667, 0.6667, 0.1751], ["Ga", 0.8333, 1.0, 0.1751], ["Ga", 0.6667, 0.1667, 0.1751], ["Ga", 0.8333, 0.5, 0.1751], ["Ga", 0.0, 0.8333, 0.1751], ["Ga", 1.0, 0.3333, 0.1751], ["N", 0.0, 0.5, 0.1895], ["N", 0.1667, 0.8333, 0.1895], ["N", 0.0, 0.0, 0.1895], ["N", 0.1667, 0.3333, 0.1895], ["N", 0.3333, 0.6667, 0.1895], ["N", 0.3333, 0.1667, 0.1895], ["N", 0.5, 0.5, 0.1895], ["N", 0.6667, 0.8333, 0.1895], ["N", 0.5, 0.0, 0.1895], ["N", 0.6667, 0.3333, 0.1895], ["N", 0.8333, 0.6667, 0.1895], ["N", 0.8333, 0.1667, 0.1895], ["Ga", 0.0, 0.5, 0.2335], ["Ga", 0.1667, 0.8333, 0.2335], ["Ga", 0.0, 0.0, 0.2335], ["Ga", 0.1667, 0.3333, 0.2335], ["Ga", 0.3333, 0.6667, 0.2335], ["Ga", 0.3333, 0.1667, 0.2335], ["Ga", 0.5, 0.5, 0.2335], ["Ga", 0.6667, 0.8333, 0.2335], ["Ga", 0.5, 0.0, 0.2335], ["Ga", 0.6667, 0.3333, 0.2335], ["Ga", 0.8333, 0.6667, 0.2335], ["Ga", 0.8333, 0.1667, 0.2335], ["N", 0.1667, 0.6667, 0.2479], ["N", 0.3333, 1.0, 0.2479], ["N", 0.1667, 0.1667, 0.2479], ["N", 0.3333, 0.5, 0.2479], ["N", 0.5, 0.8333, 0.2479], ["N", 0.5, 0.3333, 0.2479], ["N", 0.6667, 0.6667, 0.2479], ["N", 0.8333, 1.0, 0.2479], ["N", 0.6667, 0.1667, 0.2479], ["N", 0.8333, 0.5, 0.2479], ["N", 0.0, 0.8333, 0.2479], ["N", 1.0, 0.3333, 0.2479], ["H", 0.3333, 1.0, 0.2708], ["H", 0.1667, 0.1667, 0.2708], ["H", 0.3333, 0.5, 0.2708], ["H", 0.5, 0.8333, 0.2708], ["H", 0.6667, 0.6667, 0.2708], ["H", 0.6667, 0.1667, 0.2708], ["H", 0.8333, 0.5, 0.2708], ["H", 0.0, 0.8333, 0.2708], ["H", 1.0, 0.3333, 0.2708], ["O", 0.1487, 0.5089, 0.9072], ["Hf", 0.4996, 0.8408, 0.9282], ["O", 0.7062, 0.3298, 0.842], ["Hf", 0.8512, 0.999, 0.9304], ["O", 0.0594, 0.0319, 0.7255], ["O", 0.4873, 0.4891, 0.9607], ["O", 0.3632, 0.2392, 0.8529], ["Hf", 0.2857, 0.0786, 0.8219], ["O", 0.2444, 0.7356, 0.7838], ["O", 0.8926, 0.9742, 0.7785], ["Ho", 0.5346, 0.2244, 0.6957], ["O", 0.1672, 0.9337, 0.7885], ["O", 0.7995, 0.689, 0.7357], ["O", 0.6655, 0.8559, 0.9562], ["O", 0.6428, 0.4764, 0.9088], ["O", 0.9734, 0.2694, 0.7272], ["O", 0.8475, 0.8503, 0.9055], ["Hf", 0.1918, 0.2185, 0.8801], ["O", 0.4896, 0.494, 0.6726], ["Hf", 0.9714, 0.119, 0.6995], ["Hf", 0.8649, 0.34, 0.6961], ["Hf", 0.8178, 0.6584, 0.9136], ["O", 0.6614, 0.7946, 0.6722], ["O", 0.909, 0.6875, 0.7952], ["O", 0.7169, 0.3365, 0.6682], ["Ho", 0.3442, 0.9482, 0.7619], ["O", 0.8974, 0.2167, 0.8445], ["Ho", 0.2873, 0.6166, 0.8603], ["Hf", 0.0406, 0.4006, 0.761], ["O", 0.3195, 0.8306, 0.9097], ["Hf", 0.5022, 0.338, 0.9385], ["Hf", 0.667, 0.1771, 0.929], ["O", 0.3276, 0.6798, 0.6766], ["O", 0.3732, 0.1212, 0.7318], ["O", 0.3519, 0.3338, 0.9093], ["Ho", 0.9128, 0.397, 0.8602], ["Hf", 0.4028, 0.6643, 0.7686], ["O", 0.5784, 0.4292, 0.7231], ["O", 0.839, 0.3261, 0.9072], ["O", 0.8365, 0.1782, 0.9573], ["O", 0.9661, 0.5069, 0.729], ["O", 0.5096, 0.0189, 0.6749], ["Ho", 0.984, 0.8609, 0.7566], ["O", 0.798, 0.6489, 0.8624], ["O", 0.6022, 0.344, 0.7802], ["O", 0.0168, 0.5078, 0.9587], ["Ho", 0.1416, 0.6707, 0.7017], ["O", 0.0117, 0.5037, 0.6708], ["O", 0.0902, 0.591, 0.8422], ["O", 0.8751, 0.3914, 0.7849], ["Ho", 0.2921, 0.0092, 0.9257], ["O", 0.6708, 0.01, 0.9104], ["Hf", 0.3255, 0.4058, 0.8152], ["O", 0.5059, 0.0063, 0.9561], ["O", 0.234, 0.4028, 0.8579], ["O", 0.153, 0.0319, 0.8961], ["O", 0.3438, 0.1688, 0.9601], ["Ho", 0.3412, 0.5071, 0.9306], ["O", 0.2238, 0.5506, 0.7403], ["O", 0.3407, 0.5995, 0.8141], ["Hf", 0.9392, 0.1095, 0.8162], ["O", 0.011, 0.1858, 0.9077], ["Ho", 0.5448, 0.8616, 0.6982], ["O", 0.838, 0.9092, 0.8363], ["O", 0.0999, 0.1039, 0.8404], ["O", 0.1729, 0.8345, 0.9589], ["O", 0.6551, 0.3134, 0.96], ["Ho", 0.9832, 0.8823, 0.8646], ["Ho", 0.5816, 0.4079, 0.8629], ["O", 0.1604, 0.8396, 0.6714], ["O", 0.0279, 0.0089, 0.6706], ["O", 0.6074, 0.7663, 0.7854], ["O", 0.4952, 0.8794, 0.7486], ["Hf", 0.7096, 0.9486, 0.7632], ["O", 0.7447, 0.1005, 0.7916], ["O", 0.5062, 0.1835, 0.9099], ["O", 0.342, 0.6837, 0.9574], ["O", 0.457, 0.0798, 0.8051], ["O", 0.7114, 0.2751, 0.7261], ["O", 0.162, 0.3582, 0.9592], ["O", 0.803, 0.6406, 0.672], ["Hf", 0.1876, 0.0037, 0.6972], ["O", 0.8446, 0.167, 0.6724], ["O", 0.0062, 0.686, 0.9051], ["O", 0.9787, 0.0074, 0.9603], ["Hf", 0.4113, 0.3152, 0.7527], ["O", 0.1669, 0.8803, 0.8434], ["Ho", 0.311, 0.474, 0.699], ["Hf", 0.6611, 0.6322, 0.6998], ["Hf", 0.0998, 0.7314, 0.8112], ["O", 0.0927, 0.305, 0.7937], ["O", 0.8238, 0.6597, 0.9573], ["Hf", 0.1436, 0.6769, 0.9315], ["O", 0.5268, 0.5135, 0.8312], ["O", 0.1319, 0.3025, 0.6738], ["O", 0.4521, 0.6826, 0.8996], ["O", 0.7697, 0.9821, 0.7203], ["O", 0.5035, 0.6624, 0.7235], ["O", 0.4102, 0.4833, 0.7735], ["O", 0.3341, 0.1539, 0.6711], ["Hf", 0.0042, 0.3398, 0.9326], ["Hf", 0.6776, 0.2416, 0.8018], ["O", 0.1621, 0.8494, 0.7295], ["Ho", 0.7751, 0.484, 0.751], ["Ho", 0.7248, 0.7024, 0.8171], ["O", 0.3072, 0.2285, 0.793], ["O", 0.2704, 0.3063, 0.727]]}, "definitions": "The barrier for holes is the channel's valence edge less the insulator's, and that for electrons is the insulator's conduction edge less the channel's. By our own rule, the glass's valence edge passes over one filled level for every 20 anions, which in oxides usually puts it 0.2 to 0.7 eV under the highest, and with nitrogen can put it further. Its conduction edge passes over up to as many empty levels that are spread over fewer than ten atoms.", "run_times": ["r²SCAN and HSE06 on the channel's crystal in our DFT code (4 atoms): 11 s on 16 vCPUs (Intel Xeon).", "melt, quench and vibrations of the glass with PET-MAD, 6 runs (98 atoms): 1,258 to 1,694 s each on 4 vCPUs (AMD EPYC).", "r²SCAN relaxation of the glass in our DFT code, 6 runs (98 atoms): 196 to 528 s each on 16 vCPUs (AMD EPYC, Intel Xeon).", "levels of the glass in our DFT code, once with HSE06 and twice with dielectric-dependent PBE0, 6 runs (98 atoms): 441 to 829 s each on 16 vCPUs (AMD EPYC, Intel Xeon).", "melt and quench of the insulator on the channel with PET-MAD, 10 runs (275 atoms): 1,005 to 2,086 s each on 16 vCPUs (AMD EPYC, Intel Xeon).", "r²SCAN relaxation of the stack in our DFT code, 10 runs (365 atoms): 457 to 1,437 s each on 16 vCPUs (Intel Xeon)."]}